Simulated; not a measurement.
{"formula": "V7Fe", "space_group": "I4/mmm", "property": "relaxed structure and formation energy", "method": {"name": "r²SCAN", "program": "dft", "known_error": "On magnetic metals in our tests, it missed measured formation enthalpies by 0.08 eV per atom and volumes by 2% on average. Its competing phases and elements may have used any of our builds. Put on one zero, their energies agreed within 0.13 meV per atom in nine of ten, but about one magnetic run in fifty ended in another state."}, "notes": ["A learned potential took the relaxation's first steps, and DFT finished it. No distortion of lower symmetry was looked for, except any that an order of spins or orbitals brings, so the crystal may be unstable against one.", "The hull is built from a list of measured and predicted phases of these elements, in the same method. Most of those were relaxed by a learned potential and then loosely by DFT, which in a few left the potential's cell as it was.", "In our tests the cohesive energies of 22 transition metals missed by 0.4 eV per atom on average, and a compound carries its elements' errors in proportion.", "The states at the Fermi level are averaged over about 0.1 eV.", "A label such as V1 counts that element's sites, in the structure's order.", "The formation energy is relative to bcc V and ferromagnetic bcc Fe.", "Our list of phases has no other structure of this formula, so none was compared.", "r²SCAN puts the magnetic metals Cr, Fe and Co too low in energy beside many of their compounds, so one that has been made can seem unstable, most of all where that element is among its competing phases. In our tests, the formation energies of CoSb, Co₂P, Zr₂Co, HfCo₂, FeGe, FeSi and Cr₃Si lay about 0.1 to 0.2 eV per atom above measured ones, but those of Pt's alloys with Cr or Fe (CrPt₃, FePt, FePt₃ and Fe₃Pt) lay about as far below.", "r²SCAN can give a metal moments that are too large, or that the real one lacks, and can choose the wrong order."], "values": {"formation_energy_eV_per_atom": -0.041, "energy_above_hull_meV_per_atom": 7, "cohesive_energy_eV_per_atom": 4.71, "band_gap_eV": 0.0, "states_at_fermi_level_per_eV_per_atom": 1.04, "unenhanced_sommerfeld_coefficient_mJ_per_K2_per_mol_of_atoms": 2.46, "density_g_per_cm3": 6.67, "volume_Å3_per_atom": 12.83, "magnetic_order": "antiferromagnetic", "kind_of_order_is_decided_in_this_method": true, "net_moment_μB_per_formula_unit": 0.0, "dimensions_of_bonding": 3, "is_polar": false, "nearest_neighbours_Å": {"V–Fe": 2.54, "V–V": 2.54}, "neighbours": {"V1": "10 V (8 at 2.54 and 2 at 2.92 Å) and 4 Fe at 2.95 Å", "V2": "13 V (8 at 2.55 to 2.59 and 5 at 2.92 to 2.95 Å) and 1 Fe at 2.99 Å", "V3": "12 V (6 at 2.54 to 2.59 and 6 at 2.90 to 3.01 Å) and 2 Fe at 2.54 Å", "Fe": "14 V (8 at 2.54, 4 at 2.95 and 2 at 2.99 Å)"}, "lowest_mixture_of_other_formulas": [{"formula": "V17Fe", "space_group": "Cmmm", "share_of_atoms": 0.643, "formation_energy_eV_per_atom": -0.027, "structure_is_from": "our own calculations"}, {"formula": "V3Fe", "space_group": "P4/mmm", "share_of_atoms": 0.357, "formation_energy_eV_per_atom": -0.085, "structure_is_by_analogy": true}], "energy_above_that_mixture_meV_per_atom": 7}, "structure": {"cell": {"a": 4.167, "c": 11.82}, "sites": [["V", "2a", 0, 0, 0], ["V", "4e", 0, 0, 0.247], ["V", "8g", 0, 0.5, 0.1229], ["Fe", "2b", 0, 0, 0.5]], "relaxed_in": "r²SCAN", "before_relaxation": {"source": "a calculated one from the Alexandria database", "space_group": "I4/mmm", "cell": {"a": 4.17, "c": 11.84}, "sites": [["V", "2a", 0, 0, 0], ["V", "4e", 0, 0, 0.247], ["V", "8g", 0, 0.5, 0.1227], ["Fe", "2b", 0, 0, 0.5]]}}, "notes_on_the_results": {"notes": ["The relaxed crystal is itself among the listed phases, one from Alexandria."]}, "run_times": {"relaxation_and_ground_state": ["The learned potential PET-OMat, first guess at the structure, which DFT may not use (8 atoms): 11 s on 4 vCPUs (AMD EPYC).", "r²SCAN single point, 2 runs (8 atoms, spin-polarised): 37 s (100 k-points) and 55 s (400 k-points, light settings) on 4 vCPUs (AMD EPYC).", "r²SCAN relaxation, 8 runs: from 8 s (8 atoms, 864 k-points, 5 steps) to 31 s (16 atoms, 196 k-points, spin-polarised, 8 steps) on 16 vCPUs (AMD EPYC), summing to 2.5 min.", "r²SCAN relaxation (8 atoms, 400 k-points, 6 steps): 14 s on 4 vCPUs (AMD EPYC).", "r²SCAN single point, 23 runs (8 atoms): from 10 s (512 k-points, light settings) to 47 s (512 k-points, spin-polarised, light settings) on 4 vCPUs (AMD EPYC), summing to 8.8 min.", "r²SCAN single point, 2 runs (16 atoms, spin-polarised): 12 s (256 k-points, light settings) and 18 s (432 k-points) on 16 vCPUs (AMD EPYC).", "r²SCAN single point with band energies (16 atoms, 432 k-points, bands at 121 k-points, spin-polarised): 38 s on 16 vCPUs (AMD EPYC).", "Together these used 1.7 vCPU-hours."]}}